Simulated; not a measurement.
{"formula": "LaOS", "space_group": "Cmce", "property": "electronic permittivity and Born charges", "method": {"name": "HSE06 perturbation theory, with the ions held, on the structure from r²SCAN", "program": "dft", "known_error": "In our tests of HSE06 on 19 crystals without moments, the electronic permittivity was typically 2% from the measured one, and at worst 35% too low."}, "notes": ["The indices and the reflectance, at normal incidence, hold well below the gap and above the vibrations, and the polarisability is by Clausius and Mossotti's relation. A single permittivity is a mean over directions, and the single index and the reflectance follow from the mean electronic permittivity. The principal indices are listed lowest first, and the birefringence is their spread.", "Tensors have x along a and y in the plane of a and b, and a Born tensor is that of the atom at its site's listed position, with a row for each direction of the field.", "The structure's stability wasn't tested in HSE06.", "The remaining notes are on the crystal's structure and ground state.", "The gap in r²SCAN is typically 20 to 30% too narrow, by our tests."], "values": {"electronic_permittivity": 5.0, "refractive_index": 2.24, "principal_refractive_indices": [2.086, 2.307, 2.309], "birefringence": 0.224, "reflectance_below_the_gap": 0.146, "electronic_polarisability_Å3_per_formula_unit": 8.01, "electronic_permittivity_tensor": [[4.35, 0, 0], [0, 5.32, 0], [0, 0, 5.33]], "born_charges_e": [{"site": "La", "mean": 4.13, "tensor": [[3.94, 0, 0], [0, 4.22, 0.27], [0, -0.1, 4.23]]}, {"site": "O", "mean": -2.79, "tensor": [[-2.52, 0, -0.14], [0, -2.93, 0], [-0.14, 0, -2.93]]}, {"site": "S", "mean": -1.34, "tensor": [[-1.42, 0, 0], [0, -1.3, 0.56], [0, 0.56, -1.31]]}]}, "structure": {"cell": {"a": 13.269, "b": 5.95, "c": 5.945}, "sites": [["La", "8d", 0.1612, 0, 0], ["O", "8e", 0.25, 0.2442, 0.25], ["S", "8f", 0, 0.1247, 0.625]], "relaxed_in": "r²SCAN", "starting_structure": "a measured one from the Crystallography Open Database"}, "ground_state": {"method": "r²SCAN", "program": "dft", "energy_above_hull_meV_per_atom": 0, "magnetic_order": "none"}, "run_times": {"this_property": ["HSE06 single point (12 atoms, 3×3×3 k-mesh): 37 s on 16 vCPUs (AMD EPYC).", "HSE06 DFPT permittivity and Born charges with their ground state (12 atoms, 3×3×3 k-mesh, 4×4×4 k-mesh for the field's response in a reduced basis, 2×2×2 k-mesh for the exact exchange in that response): 12 min on 32 vCPUs (AMD EPYC).", "Together these used 6.8 vCPU-hours."]}}